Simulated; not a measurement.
{"formula": "PbFePuO6", "space_group": "P-31c", "property": "refractive index and optical absorption", "method": {"name": "r²SCAN+U by independent particles, moved to HSE06's gap, without excitons, local fields, phonons or spin–orbit coupling", "program": "dft", "known_error": "We have no test on magnets, and in our tests on 54 other crystals with direct gaps over 1.2 eV, it missed the refractive index measured below the gap by 3% on average."}, "notes": ["Spin–orbit coupling, which is left out, splits a partly filled f shell, and may change the gap and this spectrum markedly.", "The onsets share the error of HSE06's gap. We have no test on such magnets, and in our tests on four magnetic dioxides of actinides HSE06 missed the measured gap by 0.3 eV on average.", "The remaining notes are on the crystal's structure and ground state.", "A partly filled 5f shell has several states in r²SCAN, and a calculation can end in one that is up to 0.1 eV per atom above the lowest, with another gap and another ranking of the magnetic orders.", "r²SCAN puts the filled 5f levels of plutonium too high and the empty ones too low, so the real gap may be much wider than r²SCAN's, as it was by 1.5 to 2 eV in our tests of three dioxides.", "With spin–orbit coupling a gap in r²SCAN+U is usually too narrow, so it needn't be nearer the real one than the gap without.", "r²SCAN+U can choose the wrong magnetic order, or give one to a crystal that really has none."], "caution": "Some of these results are doubtful; see the notes after them.", "structure": {"cell": {"a": 5.349, "c": 10.675}, "sites": [["Pb", "2b", 0, 0, 0], ["Fe", "2c", "1/3", "2/3", 0.25], ["Pu", "2d", "2/3", "1/3", 0.25], ["O", "12i", 0.0039, 0.3708, 0.6477]], "relaxed_in": "r²SCAN+U (U = 2.5 eV on Fe)", "starting_structure": "a calculated one from the Alexandria database"}, "values": {"refractive_index_at_long_wavelengths": 2.5, "electronic_permittivity": 6.23, "refractive_index_at_589_nm": 3.04, "refractive_index_at_589_nm_by_polarisation": {"across c": 3.08, "along c": 2.95}, "birefringence_at_long_wavelengths": 0.137, "birefringence_at_589_nm": 0.19, "abbe_number": null, "onset_of_direct_absorption_at_1_per_μm_eV": 2.12, "onset_above_band_gap_eV": 0.06, "onset_of_direct_absorption_at_10_per_μm_eV": 2.32, "direct_absorption_at_589_nm_per_μm": 0, "efficiency_of_an_ideal_solar_cell_0.5_μm_thick_by_direct_absorption_percent": 19.5}, "ground_state": {"method": "r²SCAN+U", "program": "dft", "energy_above_hull_meV_per_atom": 86, "magnetic_order": "antiferromagnetic"}, "notes_on_the_results": {"notes": ["Every transition is moved up by 0.88 eV, which makes the least direct gap 2.11 eV, as in HSE06. The band gap in HSE06 is 2.06 eV, and without phonons nothing is absorbed between the two.", "The transition across r²SCAN+U's least direct gap is forbidden or nearly so: its Kane energy 2|p|²/m is under 0.01 eV. The first transition at that point whose mean Kane energy is 1 eV or more lies 2.64 eV higher.", "The polarisations' onsets lie close together: their spread, from where one reaches 1 per μm to where all do, is 0.03 eV.", "Up to 9 eV, the mean ε₂, smoothed by 0.1 eV, has peaks of 3.9 at 2.6 eV, 5.1 at 4.1 eV, 5.8 at 5.9 eV and 6.2 at 7.1 eV.", "The mean index rises by 0.0635 from 656 to 486 nm, for an Abbe number of 32.3, which doesn't count, since the crystal absorbs at or near those wavelengths.", "Sunlight (AM1.5G) offers 13.2 mA/cm² above the band gap of 2.06 eV, of which a film 500 nm thick on a mirror, with no reflection at its front, absorbs 12.0. With only the radiative loss of a perfect absorber with that gap, a film's efficiency would be 19.5%.", "In a magnet one shift for all transitions is crude, and those within an ion's own shell, which colour many such crystals, are missing. Its magnetic order, with its orbitals, has less symmetry than the given structure, and so adds to any difference between polarisations. Domains, or warmth, would average that part out. With Pb and Pu, spin–orbit coupling could lower the edge by anything from almost nothing to about 1.2 eV, and no value from this spectrum is corrected for that. If p, d or f levels of Pb and Pu form a band edge, spin–orbit coupling mixes them, which can brighten a weak or forbidden transition, though not one that parity forbids. r²SCAN+U misplaces the f levels of Pu, so the transitions from or to them are unreliable.", "The order of its spins splits polarisations that the given structure makes alike, so the spread of the onsets is unsure, and the birefringence may owe something to that order.", "The remaining notes are on the crystal's structure and ground state.", "The ground state's moments on plutonium are the spins alone, without the orbital moments that spin–orbit coupling brings. The real moments on plutonium, and their order, may be quite different, or they may vanish.", "The ground state's band edges weren't searched for again with spin–orbit coupling, so its gap with that may be too wide."]}, "run_times": {"this_property": ["HSE06 single point with band energies, 2 runs (36 atoms, 16 k-points, bands at 6 k-points, spin-polarised): 12 to 22 min each on 32 vCPUs (Intel Xeon).", "PBEsol+U single point, 2 runs (36 atoms, 4 k-points, spin-polarised): 40 to 44 s each on 4 vCPUs (Intel Xeon).", "PBEsol+U search for the lowest filling of the orbitals (36 atoms, 4 k-points, spin-polarised, light settings): 2.1 min on 4 vCPUs (Intel Xeon).", "r²SCAN+U single point with independent-particle optics, 2 runs (36 atoms, 96 k-points, spin-polarised): 2.8 min (1 k-point for the optics, 115 empty bands) and 98 min (179 empty bands, k·p interpolation between the k-points) on 16 vCPUs (Intel Xeon).", "Together these used 45 vCPU-hours."]}}